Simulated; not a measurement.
{"property": "core-level binding energies and their shifts (XPS)", "surface": "bare Ir(111)", "species": "W(NtBu)2(NMe2)2 (bis(tert-butylimido)bis(dimethylamido)tungsten), adsorbed whole. Its W is bonded to 1 Ir of the surface; 3 of its N are each bonded to 1 Ir of the surface.", "structure_from": "r²SCAN+rVV10 in our DFT code relaxed it, after a search with a learned potential. It's the lowest structure found in which the adsorbate stays whole, and its reactions, which may lead lower, weren't searched for. In that functional it lies at -3.89 eV from the clean slab and the free adsorbate.", "series": ["Core levels after adsorption of compounds of W on bare Ir(111), changing the ligands", "Core levels after adsorption of W(NtBu)2(NMe2)2 on the close-packed faces of bare metals, changing the metal"], "slab": "The slab was cut from the bulk crystal, with 4 atomic layers. The lowest 2 are held at the bulk's places. Its pattern was then repeated in a wider cell. Here its cell has 100 Ir, W, 12 C, 4 N and 30 H in all, on 1.59 nm², which makes 0.63 of the added species per nm².", "definition": "A binding energy is the energy that takes one electron out of that atom's core shell, with the other electrons relaxed and the nuclei held, as in the main line of an X-ray photoelectron spectrum (XPS). It counts from the Fermi level. For a shift from a gas, the clean face's work function is added. A shift is this line less the other, so that a positive one is a higher binding energy. Its initial-state part is the change in the depth of the shell's Kohn–Sham level without a hole, and its final-state part is the rest, which is negative where the hole is better screened. Satellites, multiplets and vibrations are left out.", "method": "Plane-wave PAW DFT in VASP 6.6.1, in r²SCAN, RPBE and PBEsol, all on that one structure, with a cutoff of 450 eV, real-space projectors, Gaussian smearing of 0.15 eV, a shifted 3×3 mesh, and the Coulomb kernel cut off across the vacuum. The PAW files are Ir, W_sv_GW, C, N_GW and H. Each energy is the difference of two self-consistent total energies, with and without the hole (ΔSCF). The hole is spherical and has no spin, and the rest of the core is frozen. The runs have no spin. The electron goes to the Fermi level. Our own classical correction, for a charge and its mirror image with the calculated dipole, takes out the repulsion of the hole's periodic images. Charges are Bader's, from critic2, and count the hole's own. They're only a rough guide to a shift, since a hole makes its atom's basin swell, and the border between two atoms of one element moves easily. So a species' gain of Bader electrons overstates what the hole draws from the slab, most of all where its atom is bonded to the surface. A bond here is a distance within about 0.4 Å of the sum of two covalent radii.", "scale": "The calculation gives only differences, so each functional is made to match one measured line of each element, which no shift depends on: W 4f7/2 at 31.4 eV from the Fermi level in tungsten (as given by the X-Ray Data Booklet); N 1s at 405.52 eV in NH3 gas (as given by Jana and Herbert, 2023); C 1s at 290.84 eV in CH4 gas (as given by Wang and Chong, 2025); Ir 4f7/2 at 60.8 eV from the Fermi level in iridium (as given by the X-Ray Data Booklet).", "known_errors": "Our lab check was on faces of metals, clean and with atoms or small molecules. r²SCAN missed 19 measured shifts of the substrate's own top atoms by 0.07 eV on average, or 20% of their mean size (RPBE by 0.06 eV and PBEsol by 0.06 eV), and by 0.1 at most, and had the right sign in 15 of the 15 of 0.2 eV or more. It missed 34 binding energies by 0.20 eV on average, or 0.05% (RPBE by 0.26 eV and PBEsol by 0.27 eV), and by 0.7 at most. In a change of those from one species or surface to another it missed by 0.29 eV, or 23% of the changes' mean size. That met our own marks. It had no case like this one, with such a species on this sort of substrate, so these values' errors may be larger. A transition metal's own line in a compound is less sure: r²SCAN missed 6 measured shifts of Ti, Cr, Fe and Co between gases by 0.45 eV on average, or 18% (HSE06 by 0.30 eV). The scale of W is set in a metallic crystal, and carries over to other materials less well. On such scales r²SCAN's binding energies of gases were off from measurements by -0.1 to +0.1 eV for Sn, -1.2 to -0.3 eV for Ti, -1.1 to -0.3 eV for Cr, +0.3 to +0.4 eV for Fe and +0.2 to +0.9 eV for Co (at most 0.3%), and no other element was tested. A distance between such a line and another element's has that error too, and shifts between like compounds should be surer. On the molecules by which we chose the PAW files, r²SCAN's shifts differed on average from those of all-electron PySCF, whose whole core relaxes, by 0.07 eV for W (1%; 4 molecules; 0.03 eV in the final-state part alone), 0.04 eV for N (1%; 8 molecules; 0.02 eV in the final-state part alone) and 0.05 eV for C (1%; 10 molecules; 0.03 eV in the final-state part alone). No all-electron calculation has tested the frozen core of Ir. In tests on Al, Cu or Ru, a line moved by 0.02 eV on average and 0.07 at most with the holes twice as far apart, at the same coverage (6 holes, in PBEsol); by 0.01 eV on average and 0.02 at most with a finer k-mesh (6 holes, in PBEsol); by 0.04 eV on average and 0.14 at most with a cutoff of 600 eV and exact projectors (6 holes, in r²SCAN). At the top of a tall species the holes' distance moved one by 0.11 eV. No thicker slab of a metal was tested. No shift of a surface species from a free molecule was checked against measurements, and such a one also has the error of the face's vacuum level. The lines are for this coverage, and include the field of the species in the other cells. In three PBEsol tests outside metals, a quarter of the coverage moved a line by 0.14 to 0.37 eV, or 14 to 27% of the species' change to the vacuum level. A line also depends on its structure: bonds 0.02 Å shorter moved one molecule's Hf 4f by 0.22 eV.", "substrate": {"about": "Its own lines are of a hole in a supercell of 64 atoms of the bulk crystal, at the slab's calculated lattice. The scales' crystals have lattices of their own, so even a pure metal's line can differ a little from the one that sets its scale.", "binding_energy_eV": {"Ir 4f7/2": {"r²SCAN": 60.81, "RPBE": 60.81, "PBEsol": 60.81}}, "clean_face's_work_function_eV": {"r²SCAN": 5.56, "RPBE": 5.35, "PBEsol": 5.64}, "work_function_with_the_species_in_r²SCAN_eV": 3.91}, "lines": [{"line": "W 4f7/2", "atom": "W1", "which_is": "W in W(NtBu)2(NMe2)2, bonded to 4 N, and to Ir of the surface", "atoms_like_it_with_itself": 1, "bond_lengths_ang": {"N": [1.77, 1.85, 2.22, 2.22], "surface Ir": [2.61]}, "height_over_the_clean_face's_outermost_heavy_atom_ang": 2.4, "binding_energy_eV": {"r²SCAN": 32.53, "RPBE": 32.39, "PBEsol": 32.35}, "shifts": [{"from": "free W(NtBu)2(NMe2)2's W bonded to 4 N", "eV": {"r²SCAN": -0.05, "RPBE": -0.11, "PBEsol": 0.13}, "initial-state_part_in_r²SCAN_eV": 2.26, "final-state_part_in_r²SCAN_eV": -2.31}], "in_r²SCAN": {"bader_charge_without_and_with_the_hole_e": [2.2, 1.81], "species'_gain_of_bader_electrons_with_the_hole": 1.0, "correction_for_the_hole's_images_already_included_eV": -0.01}}, {"line": "N 1s", "atom": "N2", "which_is": "N in W(NtBu)2(NMe2)2, bonded to 2 C and W, and to Ir of the surface", "atoms_like_it_with_itself": 2, "bond_lengths_ang": {"C": [1.47, 1.47], "W": [2.22], "surface Ir": [2.13]}, "height_over_the_clean_face's_outermost_heavy_atom_ang": 2.2, "binding_energy_eV": {"r²SCAN": 398.29, "RPBE": 398.38, "PBEsol": 398.54}, "shifts": [{"from": "free W(NtBu)2(NMe2)2's N bonded to 2 C and W", "eV": {"r²SCAN": 0.53, "RPBE": 0.47, "PBEsol": 0.69}, "initial-state_part_in_r²SCAN_eV": 2.72, "final-state_part_in_r²SCAN_eV": -2.19}], "in_r²SCAN": {"bader_charge_without_and_with_the_hole_e": [-1.13, -1.14], "species'_gain_of_bader_electrons_with_the_hole": 0.68, "correction_for_the_hole's_images_already_included_eV": -0.01}}, {"line": "C 1s", "atom": "C3", "which_is": "C in W(NtBu)2(NMe2)2, bonded to 3 H and N", "atoms_like_it_with_itself": 4, "bond_lengths_ang": {"H": [1.08, 1.1, 1.1], "N": [1.47]}, "height_over_the_clean_face's_outermost_heavy_atom_ang": 3.0, "binding_energy_eV": {"r²SCAN": 284.87, "RPBE": 284.88, "PBEsol": 284.84}, "shifts": [{"from": "free W(NtBu)2(NMe2)2's C bonded to 3 H and N", "eV": {"r²SCAN": -0.43, "RPBE": -0.54, "PBEsol": -0.35}, "initial-state_part_in_r²SCAN_eV": 1.59, "final-state_part_in_r²SCAN_eV": -2.02}], "in_r²SCAN": {"bader_charge_without_and_with_the_hole_e": [0.33, -0.8], "species'_gain_of_bader_electrons_with_the_hole": 0.55, "range_of_the_like_atoms'_initial-state_shifts_from_this_one_eV": [-0.07, 0.17], "correction_for_the_hole's_images_already_included_eV": -0.02}}, {"line": "N 1s", "atom": "N4", "which_is": "N in W(NtBu)2(NMe2)2, bonded to C and W, and to Ir of the surface", "atoms_like_it_with_itself": 1, "bond_lengths_ang": {"C": [1.5], "W": [1.85], "surface Ir": [2.16]}, "height_over_the_clean_face's_outermost_heavy_atom_ang": 2.4, "binding_energy_eV": {"r²SCAN": 397.44, "RPBE": 397.51, "PBEsol": 397.73}, "shifts": [{"from": "free W(NtBu)2(NMe2)2's N bonded to C and W", "eV": {"r²SCAN": 0.94, "RPBE": 0.89, "PBEsol": 1.1}, "initial-state_part_in_r²SCAN_eV": 3.17, "final-state_part_in_r²SCAN_eV": -2.23}], "in_r²SCAN": {"bader_charge_without_and_with_the_hole_e": [-1.06, -1.07], "species'_gain_of_bader_electrons_with_the_hole": 0.83, "correction_for_the_hole's_images_already_included_eV": -0.01}}, {"line": "N 1s", "atom": "N5", "which_is": "N in W(NtBu)2(NMe2)2, bonded to C and W", "atoms_like_it_with_itself": 1, "bond_lengths_ang": {"C": [1.44], "W": [1.77]}, "height_over_the_clean_face's_outermost_heavy_atom_ang": 4.0, "doubt": "The hole draws much of an electron from the slab, although it lies over 4 Å above the surface. That state may be weak in a spectrum, whose main line would then lie higher.", "binding_energy_eV": {"r²SCAN": 396.63, "RPBE": 396.67, "PBEsol": 396.9}, "shifts": [{"from": "free W(NtBu)2(NMe2)2's N bonded to C and W", "eV": {"r²SCAN": 0.14, "RPBE": 0.05, "PBEsol": 0.27}, "initial-state_part_in_r²SCAN_eV": 2.12, "final-state_part_in_r²SCAN_eV": -1.98}], "in_r²SCAN": {"bader_charge_without_and_with_the_hole_e": [-1.18, -1.13], "species'_gain_of_bader_electrons_with_the_hole": 0.81, "correction_for_the_hole's_images_already_included_eV": -0.02}}, {"line": "C 1s", "atom": "C6", "which_is": "C in W(NtBu)2(NMe2)2, bonded to N and 3 C", "atoms_like_it_with_itself": 2, "bond_lengths_ang": {"N": [1.44], "C": [1.53, 1.54, 1.54]}, "height_over_the_clean_face's_outermost_heavy_atom_ang": 5.3, "doubt": "The hole draws much of an electron from the slab, although it lies over 4 Å above the surface. That state may be weak in a spectrum, whose main line would then lie higher.", "binding_energy_eV": {"r²SCAN": 286.1, "RPBE": 286.14, "PBEsol": 286.22}, "shifts": [{"from": "free W(NtBu)2(NMe2)2's C bonded to N and 3 C", "eV": {"r²SCAN": 0.67, "RPBE": 0.58, "PBEsol": 0.76}, "initial-state_part_in_r²SCAN_eV": 1.99, "final-state_part_in_r²SCAN_eV": -1.32}], "in_r²SCAN": {"bader_charge_without_and_with_the_hole_e": [0.45, -0.64], "species'_gain_of_bader_electrons_with_the_hole": 0.65, "range_of_the_like_atoms'_initial-state_shifts_from_this_one_eV": [0.0, 0.07], "correction_for_the_hole's_images_already_included_eV": -0.16}}, {"line": "C 1s", "atom": "C7", "which_is": "C in W(NtBu)2(NMe2)2, bonded to 3 H and C", "atoms_like_it_with_itself": 6, "bond_lengths_ang": {"H": [1.09, 1.09, 1.09], "C": [1.53]}, "height_over_the_clean_face's_outermost_heavy_atom_ang": 5.0, "doubt": "The hole draws much of an electron from the slab, although it lies over 4 Å above the surface. That state may be weak in a spectrum, whose main line would then lie higher.", "binding_energy_eV": {"r²SCAN": 284.83, "RPBE": 284.92, "PBEsol": 284.87}, "shifts": [{"from": "free W(NtBu)2(NMe2)2's C bonded to 3 H and C", "eV": {"r²SCAN": 0.54, "RPBE": 0.45, "PBEsol": 0.62}, "initial-state_part_in_r²SCAN_eV": 1.75, "final-state_part_in_r²SCAN_eV": -1.21}], "in_r²SCAN": {"bader_charge_without_and_with_the_hole_e": [0.07, -1.08], "species'_gain_of_bader_electrons_with_the_hole": 0.57, "range_of_the_like_atoms'_initial-state_shifts_from_this_one_eV": [-0.12, 0.21], "correction_for_the_hole's_images_already_included_eV": -0.16}}, {"line": "Ir 4f7/2", "atom": "Ir8", "which_is": "surface Ir bonded to 9 Ir, and to N of the species", "atoms_like_it_with_itself": 3, "bond_lengths_ang": {"Ir": "2.71 to 2.83", "species N": [2.13]}, "height_over_the_clean_face's_outermost_heavy_atom_ang": 0.1, "binding_energy_eV": {"r²SCAN": 60.68, "RPBE": 60.67, "PBEsol": 60.69}, "shifts": [{"from": "the substrate's own line", "eV": {"r²SCAN": -0.13, "RPBE": -0.13, "PBEsol": -0.12}, "initial-state_part_in_r²SCAN_eV": -0.24, "final-state_part_in_r²SCAN_eV": 0.11}], "in_r²SCAN": {"bader_charge_without_and_with_the_hole_e": [0.14, -0.02], "correction_for_the_hole's_images_already_included_eV": 0.0}}, {"line": "Ir 4f7/2", "atom": "Ir9", "which_is": "surface Ir bonded to 9 Ir, and to W of the species", "atoms_like_it_with_itself": 1, "bond_lengths_ang": {"Ir": "2.66 to 2.90", "species W": [2.61]}, "height_over_the_clean_face's_outermost_heavy_atom_ang": 0.1, "binding_energy_eV": {"r²SCAN": 60.37, "RPBE": 60.37, "PBEsol": 60.38}, "shifts": [{"from": "the substrate's own line", "eV": {"r²SCAN": -0.44, "RPBE": -0.44, "PBEsol": -0.43}, "initial-state_part_in_r²SCAN_eV": -0.57, "final-state_part_in_r²SCAN_eV": 0.13}], "in_r²SCAN": {"bader_charge_without_and_with_the_hole_e": [-0.33, -0.46], "correction_for_the_hole's_images_already_included_eV": 0.0}}], "agreement_of_the_functionals": {"shifts_whose_sign_they_agree_on": 7, "shifts_whose_sign_they_disagree_on": 1, "other_shifts_within_0.1_eV_of_zero_in_one_or_more": 1, "their_mean_span": "0.16 eV, or 38% of the shifts' mean size"}, "clean_face's_top_atoms'_binding_energies_in_r²SCAN_eV": ["Ir bonded to 9 Ir, 0.0 Å deep: 60.34", "Ir bonded to 12 Ir, 2.2 Å deep: 60.96"], "structure": {"about": "In Å, with z along the outward normal. The atoms with lines are numbered, and the rest of the species and the slab's nearest atoms follow.", "cell_ang": [[13.555, 0.0, 0.0], [-6.777, 11.739, 0.0], [0.0, 0.0, 24.0]], "atoms": ["W1 0.00 0.00 0.00", "N2 -1.98 0.98 -0.18", "C3 3.04 -0.65 0.58", "N4 0.88 1.63 -0.03", "N5 -0.35 -0.62 1.62", "C6 -0.69 -1.22 2.89", "C7 -1.37 -2.57 2.64", "Ir8 2.16 -1.01 -2.27", "Ir9 -0.58 -1.03 -2.33", "C 2.85 3.04 0.61", "C 1.42 2.63 0.94", "C 0.59 3.92 0.99", "C 1.40 2.01 2.34", "H 2.88 3.74 -0.24", "H 3.51 2.21 0.37", "H 3.27 3.59 1.46", "H -0.31 3.81 1.58", "H 1.20 4.70 1.45", "H 0.33 4.27 -0.01", "H 2.08 1.16 2.41", "H 0.40 1.68 2.60", "H 1.72 2.77 3.06", "C -1.63 -0.30 3.69", "C 0.59 -1.41 3.73", "H -1.18 0.69 3.82", "H -2.59 -0.19 3.20", "H -1.80 -0.73 4.68", "H 1.29 -2.09 3.24", "H 1.08 -0.46 3.89", "H 0.32 -1.84 4.70", "H -2.27 -2.44 2.04", "H -1.64 -3.04 3.58", "H -0.70 -3.24 2.09", "C -3.06 0.09 0.27", "C -2.16 2.23 0.57", "H -4.04 0.53 0.07", "H -2.99 -0.90 -0.20", "H -2.96 -0.08 1.35", "H -3.19 2.59 0.44", "H -1.49 2.99 0.19", "H -1.98 2.05 1.64", "N 1.88 -1.17 -0.16", "C 1.70 -2.55 0.31", "H 3.26 0.37 0.27", "H 3.92 -1.27 0.37", "H 2.83 -0.68 1.65", "H 0.82 -3.02 -0.16", "H 1.52 -2.54 1.39", "H 2.59 -3.15 0.09", "Ir -1.96 1.33 -2.28", "Ir 0.85 1.49 -2.19", "Ir -3.29 -1.02 -2.43", "Ir 2.19 3.76 -2.43", "Ir 0.78 -3.37 -2.43", "Ir -0.57 3.76 -2.41", "Ir -1.91 -3.34 -2.40", "Ir 3.53 -3.35 -2.42", "Ir -4.65 1.37 -2.42", "Ir 0.80 -0.20 -4.51", "Ir -0.54 -2.56 -4.60", "Ir -1.89 -0.20 -4.57", "Ir 4.88 -0.99 -2.41", "Ir 2.16 -2.54 -4.57", "Ir 3.49 -0.22 -4.55", "Ir 3.54 1.37 -2.42", "Ir 4.89 3.71 -2.42", "Ir 0.80 6.07 -2.41", "Ir -3.27 3.73 -2.41", "Ir 3.52 6.07 -2.41", "Ir 7.56 -0.99 -2.41", "Ir -4.62 6.04 -2.41"]}, "run_times": ["the ground state of a slab in VASP, in PBEsol and then RPBE and then r²SCAN (147 atoms): 10,110 s on 16 vCPUs (AMD EPYC).", "a core hole of a slab in VASP, in PBEsol and then RPBE and then r²SCAN, 9 runs (147 atoms): 5,310 to 11,821 s each on 16 vCPUs (AMD EPYC, Intel Xeon)."]}